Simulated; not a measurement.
{"subject": "Diffusion of one F adatom on Ru(0001)", "series": ["Adatoms on Ru(0001), in which the adatom changes", "F adatoms on metals' close-packed faces, in which the substrate's metal changes"], "substrate": "The cell has Ru₆₄ and one adatom, in 10.79 × 10.79 Å at 60°, and is 21.9 Å high. It was cut from the hcp crystal (a = 2.697 Å in r²SCAN+rVV10, and r²SCAN+rVV10's c/a of 1.577), with close-packed rows along x, and its lowest 32 atoms are held. The clean slab was relaxed in each semilocal method, also from one random shake, which found nothing lower by over 0.02 eV. No other reconstruction was tried, whatever the real face does.", "method": {"r²SCAN+rVV10": "Plane-wave PAW in the DFT code, with a cutoff of 570 eV (the middle of a smooth one), 3 × 3 k-points centred on Γ, Gaussian smearing of 0.15 eV extrapolated to zero, and a dipole correction. Sites and saddles were run without spin, unless a test of each found a lower magnetic state. Each site and saddle is converged to 0.03 eV/Å on DFT's own forces, and each saddle's DFT curvature along its path is negative or nearly zero, unless a doubt says otherwise. Forces had an SCF tolerance of 1e-6 eV an atom, which is looser than the default. Each energy had the default, and the program's search for lower electronic states.", "PBEsol": "Converged in the same way at its own lattice constant (-0.2%), with a cutoff of 510 eV. Its points began at r²SCAN+rVV10's, and it had no search of its own for other sites or paths.", "RPBE": "Converged in the same way at its own lattice constant (+1.4%), with a cutoff of 510 eV. Its points began at r²SCAN+rVV10's, and it had no search of its own for other sites or paths.", "search": "The learned potential PET-MAD-S v1.6.0 and then PET-OMAD-S v1.0.0, corrected to this case's 16 r²SCAN+rVV10 points, proposed the structures. From 6 unlike places it found 3 sites and traced 4 paths between sites. Exchange with the surface's atoms isn't covered. Every energy here is DFT's, but which sites a saddle joins, and the stability of each point in other directions, rest on that corrected potential.", "left_out": "The energies have no zero-point or thermal part, and no spin–orbit coupling. The cell is neutral, and the surface has no defects but those named."}, "known_errors": ["Against 87 measured barriers on flat faces, mostly of metals, r²SCAN+rVV10's median error is 26% (0.08 eV), more often too high than too low, which misses our mark of 20%. Between cases that share an adatom or a substrate and differ by over 0.1 eV, it has the right order in 169 of 186 pairs, with a mean error of 47% of the mean difference. The measurements have errors too, and those of different laboratories sometimes differ severalfold. On the 67 that all three have, the median errors are 25% in r²SCAN+rVV10, 26% in PBEsol and 19% in RPBE.", "Against 26 measured adsorption energies of metal atoms, nearly all on metals, r²SCAN+rVV10's median error is 26% (0.53 eV; always guessing the measured median gives 15%), and it binds too strongly in 21. That misses our mark of 10%.", "A harder search from other starts, begun on another potential, was made for 24 random cases of this sort. It changed none of 31 barriers by over 0.03 eV, and 2 more had a value in only one of the searches. Rearranged structures are only met by chance, and it met one over 0.1 eV below the usual search's lowest in 1 of those cases. In one its lowest site was 1.6 eV (20%) higher.", "In 15 random cases on flat metals, two more layers with a finer k-mesh and more vacuum changed barriers by a mean of 0.01 eV (2% of their mean size) and at most 0.03 eV, and adsorption energies by a mean of 0.04 eV (1% or less of their mean size) and at most 0.14 eV. In 1 case the larger cell gave no barrier. In one more the two cells' lowest sites were unlike structures, 2.8 eV apart.", "In 11 random cases on flat metals, a wider cell changed barriers by a mean of 0.01 eV (3% of their mean size) and at most 0.07 eV, and adsorption energies by a mean of 0.04 eV (1% of their mean size) and at most 0.11 eV. In one more the two cells' lowest sites were unlike structures, 1.1 eV apart."], "meanings": "An adsorption energy is from the clean slab and the free atom, and is negative where the atom binds. A barrier for hopping is the highest saddle on the lowest route that was found from the adatom's lowest site to a copy of it, less that site's energy. A structure counts as rearranged, and not as a site, if an atom of the slab has left its place, or if the adatom lies over 2 Å below where it would touch the slab from above (by covalent radii).", "doubts": ["Some of these results are doubtful; see the notes after them."], "energies_eV": {"barrier for hopping, in the easiest direction": {"r²SCAN+rVV10": 0.093, "PBEsol": 0.097, "RPBE": 0.07}, "adsorption energy": {"r²SCAN+rVV10": -4.179, "PBEsol": -4.41, "RPBE": -3.751}}, "agreement_between_methods": ["The barrier for hopping spans 0.027 eV among these 3 methods, or 31% of their mean size.", "The adsorption energy spans 0.659 eV among these 3 methods, or 16% of their mean size.", "They agree on the sign of each energy that more than one of them gives."], "rates_per_second": {"about": "At 25, 100, 250 and 400 °C, for crossing one copy of that saddle from the site that its barrier counts from, by transition-state theory with no tunnelling or recrossing. Every method takes r²SCAN+rVV10's prefactors, which treat the adatom alone, on a held slab, as a quantum harmonic oscillator. The prefactors haven't been checked against measurements, and an error of 0.1 eV in a barrier changes a rate 49-fold at 25 °C and 5.6-fold at 400 °C.", "hopping, in the easiest direction": {"prefactor": "3.3e12, 3.3e12, 3.3e12, 3.3e12 (from vibrations of 4.2, 4.2 and 11.0 THz at the site, and 5.1 and 11.4 THz across the saddle)", "note": "The barrier is under 3 kT from 25 °C in RPBE, and from 100 °C in r²SCAN+rVV10, and from 250 °C in PBEsol. The motion is then no longer by separate hops, and the rate is only a scale.", "r²SCAN+rVV10": "8.9e10, 1.8e11, 4.2e11, 6.7e11", "PBEsol": "7.6e10, 1.6e11, 3.9e11, 6.2e11", "RPBE": "2.2e11, 3.8e11, 7.0e11, 9.9e11", "fastest_over_slowest": "2.9, 2.3, 1.8, 1.6"}}, "routes_in_r²SCAN+rVV10": {"barrier for hopping, in the easiest direction": "Routes of this height span the whole plane. On the corrected potential one of them has 2 moves, of 1.6 and 1.6 Å, and advances by (-2.7, 0.0) Å."}, "sites_and_saddles_in_r²SCAN+rVV10": {"lowest site": {"place": "an fcc hollow (above no atom of the second layer)", "nearest_neighbours_A": "3 Ru at 2.24", "height_over_the_clean_slab's_outermost_atom_A": 1.63, "most_displaced_atom_of_the_slab": "Ru, by 0.04 Å", "adatom's_Bader_charge_e": -0.67, "adatom's_Hirshfeld_moment_muB": 0.0, "change_in_the_work_function_eV": 0.1, "atoms_around_the_adatom_A": "F 0.00 0.00 0.00; Ru 1.34 0.77 -1.63; Ru 0.00 -1.54 -1.63; Ru -1.34 0.77 -1.63; Ru 2.73 -1.57 -1.63; Ru 0.00 3.15 -1.63; Ru -2.73 -1.57 -1.63; Ru 1.35 -0.78 -3.70; Ru 0.00 1.56 -3.70; Ru -1.35 -0.78 -3.70"}, "saddle of the hop": {"energy_over_the_lowest_site_eV": 0.093, "place": "0.3 Å from a bridge", "nearest_neighbours_A": "2 Ru at 2.15", "height_over_the_clean_slab's_outermost_atom_A": 1.7, "most_displaced_atom_of_the_slab": "Ru, by 0.05 Å", "adatom's_Bader_charge_e": -0.66, "adatom's_Hirshfeld_moment_muB": 0.0, "change_in_the_work_function_eV": 0.13, "adatom's_rough_share_of_the_motion_along_the_path": 0.98, "atoms_around_the_adatom_A": "F 0.00 0.00 0.00; Ru -0.44 1.28 -1.67; Ru 0.89 -1.02 -1.67; Ru -1.81 -1.04 -1.70; Ru 2.28 1.32 -1.71; Ru -0.44 -0.26 -3.78; Ru -0.45 -3.39 -1.70; Ru -3.17 1.31 -1.70; Ru 3.61 -1.04 -1.70; Ru 0.90 3.65 -1.70"}, "other site 1": {"energy_over_the_lowest_site_eV": 0.058, "place": "an hcp hollow (above an atom of the second layer)", "nearest_neighbours_A": "3 Ru at 2.24", "height_over_the_clean_slab's_outermost_atom_A": 1.63, "most_displaced_atom_of_the_slab": "Ru, by 0.04 Å", "adatom's_Bader_charge_e": -0.67, "adatom's_Hirshfeld_moment_muB": 0.0, "change_in_the_work_function_eV": 0.09, "atoms_around_the_adatom_A": "F 0.00 0.00 0.00; Ru 0.00 1.55 -1.61; Ru 1.34 -0.78 -1.61; Ru -1.34 -0.78 -1.61; Ru 2.73 1.57 -1.64; Ru -2.73 1.57 -1.64; Ru 0.00 -3.15 -1.64; Ru 0.00 0.00 -3.72"}}, "clean_surface": {"work_function_eV": {"r²SCAN+rVV10": 5.15, "PBEsol": 5.18, "RPBE": 4.84}, "top_layer's_d_band_centre_from_the_Fermi_level_eV": {"r²SCAN+rVV10": {"Ru": -1.57}}}, "free_atom": {"moment_muB": {"r²SCAN+rVV10": 1.0, "PBEsol": 1.0, "RPBE": 1.0}}, "notes_on_the_results": {"doubts": ["For the lowest site, the program warned in r²SCAN+rVV10 that it couldn't rule out a lower magnetic state."]}, "run_times": ["r²SCAN+rVV10 relaxation of a bulk metal in the DFT code (2 atoms): 12 s on 8 vCPUs (AMD EPYC).", "r²SCAN+rVV10 relaxation of a clean slab (64 atoms): 898 s on 16 vCPUs (AMD EPYC).", "search for sites and paths on the learned potential PET-MAD-S v1.6.0 (65 atoms): 73 s on 8 vCPUs (AMD EPYC).", "r²SCAN+rVV10 single points that steer the search in the DFT code, 3 runs (65 atoms): 60 to 351 s each on 16 vCPUs (Intel Xeon).", "search for sites and paths on the learned potential PET-OMAD-S v1.0.0, corrected to the DFT points so far, 2 runs (65 atoms): 200 to 219 s each on 8 vCPUs (AMD EPYC).", "r²SCAN+rVV10 points that settle a minimum, and its search for lower states, in the DFT code, 2 runs (65 atoms): 2,762 to 4,588 s each on 16 vCPUs (Intel Xeon, Intel Xeon Platinum 8488C).", "r²SCAN+rVV10 points that settle a saddle, and its search for lower states, in the DFT code (65 atoms): 1,422 s on 16 vCPUs (Intel Xeon).", "r²SCAN+rVV10 single point of a clean slab, with the search for lower states, in the DFT code (64 atoms): 1,205 s on 16 vCPUs (AMD EPYC).", "r²SCAN+rVV10 states of a free atom in the DFT code (1 atoms): 36 s on 8 vCPUs (AMD EPYC).", "r²SCAN+rVV10 single points for the adatom's vibrations in the DFT code, 2 runs (65 atoms): 325 to 386 s each on 16 vCPUs (AMD EPYC, Intel Xeon).", "PBEsol relaxation of a bulk metal in the DFT code (2 atoms): 8 s on 8 vCPUs (AMD EPYC).", "PBEsol relaxation of a clean slab, 2 runs (64 atoms): 13 to 207 s each on 16 vCPUs (AMD EPYC).", "PBEsol single point of a clean slab, with the search for lower states, in the DFT code (64 atoms): 236 s on 16 vCPUs (AMD EPYC).", "PBEsol states of a free atom in the DFT code (1 atoms): 11 s on 8 vCPUs (AMD EPYC).", "PBEsol points that settle a minimum, and its search for lower states, in the DFT code, 2 runs (65 atoms): 230 to 248 s each on 16 vCPUs (AMD EPYC, Intel Xeon).", "PBEsol points that settle a saddle, and its search for lower states, in the DFT code (65 atoms): 304 s on 16 vCPUs (AMD EPYC).", "RPBE relaxation of a bulk metal in the DFT code (2 atoms): 8 s on 8 vCPUs (AMD EPYC).", "RPBE relaxation of a clean slab, 2 runs (64 atoms): 14 to 187 s each on 16 vCPUs (AMD EPYC).", "RPBE single point of a clean slab, with the search for lower states, in the DFT code (64 atoms): 211 s on 16 vCPUs (AMD EPYC).", "RPBE states of a free atom in the DFT code (1 atoms): 22 s on 8 vCPUs (AMD EPYC 9755).", "RPBE points that settle a minimum, and its search for lower states, in the DFT code, 2 runs (65 atoms): 389 to 390 s each on 16 vCPUs (Intel Xeon, Intel Xeon 6975P-C).", "RPBE points that settle a saddle, and its search for lower states, in the DFT code (65 atoms): 781 s on 16 vCPUs (Intel Xeon 6975P-C)."]}